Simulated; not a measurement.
{"formula": "Rh5Zn2GaB2", "space_group": "P4/mbm", "property": "Bader charges", "method": {"name": "r²SCAN, with Bader's analysis of the density", "program": "our DFT code", "known_error": "In our tests on over 100 crystals, our DFT code's and VASP's mean charges of an element differed by 0.01 e in the median, and by about 0.3 e at most, in perchlorates, where our DFT code's match a calculation with all the electrons."}, "notes": ["Sites are numbered by element in the order of the structure's list, and are given only where an element's atoms differ by 0.05 e or more.", "A Bader charge is not an oxidation state: in a salt it's usually smaller, and in an alloy it also counts how the atoms share the space.", "Our own script averages the atoms' charges, and gives any maximum of the density on a bond between two like atoms of a non-metal or metalloid to those atoms.", "Electrons between the atoms, as in an electride, count as an atom's unless the density has a maximum there."], "structure": {"cell": {"a": 9.279, "c": 2.863}, "sites": [["Rh", "2c", 0, 0.5, 0.5], ["Rh", "8j", 0.0743, 0.2131, 0.5], ["Zn", "4g", 0.1758, 0.6758, 0], ["Ga", "2a", 0, 0, 0], ["B", "4g", 0.3727, 0.8727, 0]], "relaxed_in": "r²SCAN", "starting_structure": "a calculated one from the Alexandria database"}, "values": {"mean_charges_e": {"Rh": -0.42, "Zn": 0.67, "Ga": 0.51, "B": 0.11}, "charges_of_unlike_sites_e": {"Rh1": -0.34, "Rh2": -0.44}, "mean_basin_volumes_Å3": {"Rh": 15.4, "Zn": 11.1, "Ga": 11.0, "B": 6.5}}, "ground_state": {"method": "r²SCAN", "program": "our DFT code", "energy_above_hull_meV_per_atom": 31, "magnetic_order": "none"}, "run_times": {"this_property": ["Our DFT code, r²SCAN single point with Bader charges (20 atoms, 352 k-points): 21 s on 16 vCPUs (Intel Xeon)."]}}